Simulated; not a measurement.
{"material": "amorphous SiO₂/largely crystalline HfO₂ with an oxide layer of 75% Nb and 25% Sc", "family": "dipole layers between amorphous silica and largely crystalline hafnia", "design": {"dopant": "Sc", "codopant": "Nb", "share": 75}, "added_cations_1e14_per_cm2": {"Nb": 5.44, "Sc": 1.81}, "method": "Learned potentials made this structure. NEP89 quenched the two films, and PET-MAD relaxed them, and then, with every mass set to 25 u, melted the middle of the stack at 5000 K, held it at 3200 K for 4.5 ps, cooled it to 1400 K in 9 ps and then to 100 K, and relaxed it. r²SCAN at 500 eV (PAW, Γ point, dipole correction) then relaxed it for up to 12 steps, towards 0.12 eV/Å. Atoms tagged 0 stayed where the potentials put them, and those tagged 2 moved as one body. The undoped stacks' and crystalline oxides' values were calculated beforehand in the DFT code, with the same PAW files. A threshold shift is the vacuum step of a blank, which is the same stack with a layer of HfO₂, less this stack's.", "check_against_measurements": "This method missed its check: for six elements, differences between mean shifts were 0.32 V off, where 0.25 was allowed and predicting no change gives 0.44. That supports a large change's direction, and not its size. The other quantities are unchecked. No measured shift was compared for Nb. Measured with Sc alone, in other stacks: −0.05 V for a whole film of its oxide, with fixed charge taken out (Adachi et al., ECS Transactions 11(4), 157, 2007).", "limits": "There is no silicon channel, gate metal or fixed charge, and the layer was put at the interface by hand. The potentials have no explicit long-range electrostatics. PET-MAD's energies favour large dipoles more than r²SCAN's do, so it probably exaggerates differences between layers. The slab's free faces can set its gap. The melt's height is fixed by an assumed volume for each oxide, which the added thickness mostly repeats.", "note": "This is one small glass. Its step scatters from glass to glass by 0.6 to 1.2 V, depending on the layer, so only the mean of many is a prediction. A state's shares are as the DFT code divides it among the atoms, and another division would give other shares.", "zero_of_the_shifts": "The blank only adds HfO₂ to HfO₂, which should shift nothing, yet its vacuum step lies 0.26 ± 0.05 V from that of the stack with no layer, for an unknown cause. So the zero of these shifts is unsure by about that much, and those from the blank were mostly more negative than the measured ones. This layer's mean shift is negative from the blank and positive from the stack with no layer, so the calculation doesn't show which way it moves a threshold.", "threshold_shift_of_all_cells_V": {"mean": -0.205, "standard_error": 0.066, "cells": 126, "mean_from_the_stack_with_no_layer": 0.056}, "r2SCAN": {"vacuum_step_hafnia_less_silica_eV": -1.623, "slab_gap_eV": 3.186, "highest_filled_state_shares": {"Si": 0.0, "O": 0.96, "Hf": 0.03, "Nb": 0.01, "Sc": 0.0}, "lowest_empty_state_shares": {"Si": 0.0, "O": 0.31, "Hf": 0.04, "Nb": 0.64, "Sc": 0.0}, "threshold_shift_V": 1.002, "largest_force_left_eV_per_angstrom": 0.705, "dopants": {"Nb": {"effective_coordination_number": 4.78, "oxygen_bond_angstrom": 1.931, "share_of_its_oxygens_on_Si": 0.09, "share_of_its_oxygens_on_Hf": 0.61}, "Sc": {"effective_coordination_number": 5.23, "oxygen_bond_angstrom": 2.155, "share_of_its_oxygens_on_Si": 0.0, "share_of_its_oxygens_on_Hf": 0.7}}, "Si_O_Si_bridges": 46, "oxygens_on_one_Si": 4, "O_O_bonds": 0}, "structure_from_the_learned_potentials": {"cell_angstrom": [10.5, 10.5, 30.0], "elements": "Si O O Si Si O O O O Si O O O Si O Si O Si O O O O Si O Si Si Si Si O O Si O O O Si Si Si Si O O O O Si O O O Si O O O O O O O O Si O O O O O O O O O Si O Si O Si O Si O O O Hf O O Hf O Hf Hf Hf O O Hf Hf O Hf O O O Hf O Hf O O O O O Hf Hf O O Hf O Hf O O O O O O Hf Hf O O Hf O O O O O Hf O Hf O O O Hf O Hf O O O Hf Hf O O Hf O O O O Nb O O O O O O O Nb O Nb O O O Sc O Sc O Nb O O O O O Nb Nb", "tags": "01111010111010101101110001110011001101001000010100111111110111100010000121221121212121122221121111212221221111211112212212112222221221121211212111111111111111111111111111", "positions_angstrom": [[6.169, 8.598, 8.667], [0.544, 0.321, 11.663], [9.971, 3.195, 9.81], [9.759, 10.138, 10.987], [7.994, 4.08, 13.043], [3.147, 6.063, 6.908], [2.421, 5.481, 11.659], [7.966, 6.501, 6.165], [5.381, 8.144, 9.986], [8.05, 8.169, 12.318], [8.982, 4.84, 14.044], [3.481, 0.656, 8.328], [10.47, 3.095, 15.405], [1.668, 5.991, 7.598], [6.444, 8.31, 12.422], [1.436, 3.488, 6.299], [2.131, 9.692, 13.306], [1.748, 0.65, 12.677], [7.749, 8.847, 8.858], [1.681, 4.448, 14.119], [5.033, 1.256, 10.335], [1.463, 7.838, 11.403], [9.06, 3.06, 6.645], [9.16, 4.525, 7.289], [2.323, 1.757, 8.515], [9.938, 4.132, 11.104], [5.118, 4.783, 12.454], [1.48, 6.386, 10.652], [2.502, 4.258, 5.286], [5.231, 5.897, 5.508], [8.872, 7.913, 9.542], [8.395, 4.374, 11.508], [0.892, 1.212, 9.037], [1.892, 6.64, 9.078], [5.287, 7.658, 11.512], [0.691, 3.171, 13.927], [6.396, 6.218, 6.652], [2.411, 8.23, 12.678], [6.425, 4.864, 7.589], [9.197, 1.808, 7.678], [6.458, 4.46, 13.263], [5.918, 7.503, 7.508], [6.14, 3.351, 7.012], [2.119, 2.193, 6.963], [5.834, 2.175, 8.082], [2.94, 2.765, 9.666], [3.899, 4.96, 5.935], [3.927, 8.202, 12.165], [10.445, 3.09, 5.704], [4.702, 3.563, 6.263], [2.171, 7.046, 13.779], [2.981, 1.35, 11.915], [0.096, 5.558, 10.71], [0.128, 3.394, 12.4], [5.345, 6.04, 11.468], [3.88, 2.247, 10.919], [4.58, 3.49, 11.649], [9.0, 0.773, 10.115], [7.493, 2.953, 6.13], [4.082, 5.202, 13.62], [8.321, 7.314, 10.946], [10.083, 8.927, 9.932], [1.336, 1.674, 13.859], [9.209, 6.753, 8.496], [0.376, 6.528, 6.678], [5.028, 0.92, 8.746], [8.724, 9.642, 12.116], [9.854, 1.72, 9.16], [5.696, 10.062, 8.246], [9.309, 6.097, 7.048], [1.32, 4.409, 7.659], [2.548, 5.533, 13.308], [7.289, 10.062, 22.896], [7.348, 3.079, 15.801], [2.035, 2.326, 24.662], [5.539, 3.698, 23.187], [10.254, 7.828, 15.872], [0.61, 8.028, 19.217], [3.791, 6.281, 24.289], [8.664, 6.27, 20.516], [2.038, 3.696, 23.189], [3.82, 9.767, 20.373], [9.038, 8.948, 23.189], [3.165, 10.113, 18.564], [5.541, 5.136, 24.713], [3.971, 2.749, 20.414], [0.075, 9.982, 20.098], [7.287, 7.536, 22.705], [0.291, 6.283, 24.289], [0.286, 7.535, 22.705], [9.038, 7.577, 24.662], [5.367, 8.632, 21.135], [9.843, 9.618, 16.383], [5.54, 10.386, 24.712], [0.267, 6.46, 20.452], [9.288, 10.04, 18.338], [4.211, 2.402, 18.458], [8.78, 3.479, 21.04], [2.036, 7.576, 24.664], [3.478, 7.86, 19.474], [2.038, 8.947, 23.191], [7.29, 6.283, 24.289], [3.783, 7.535, 22.706], [5.793, 3.456, 21.048], [0.289, 1.033, 24.287], [0.288, 10.06, 22.899], [0.163, 2.763, 20.286], [1.976, 3.464, 17.412], [9.322, 1.003, 20.732], [7.16, 9.986, 20.047], [0.285, 2.284, 22.703], [9.688, 5.389, 16.893], [7.205, 7.922, 18.572], [8.953, 6.434, 15.243], [7.318, 7.92, 20.566], [9.038, 10.386, 24.713], [3.782, 2.284, 22.703], [7.33, 4.757, 20.3], [0.29, 4.812, 22.9], [2.039, 10.385, 24.713], [1.952, 9.536, 21.097], [5.536, 2.328, 24.658], [7.134, 1.672, 18.855], [3.937, 6.529, 20.781], [2.041, 5.135, 24.714], [3.789, 1.034, 24.287], [9.036, 2.328, 24.658], [3.789, 4.811, 22.899], [5.536, 7.577, 24.661], [9.039, 3.698, 23.187], [6.006, 6.213, 20.676], [7.289, 1.034, 24.286], [3.788, 10.06, 22.899], [9.175, 8.782, 21.087], [7.735, 9.234, 16.459], [5.538, 8.948, 23.188], [6.091, 2.97, 17.418], [7.284, 2.287, 22.702], [4.9, 6.415, 17.704], [7.307, 1.358, 20.794], [9.04, 5.136, 24.713], [9.766, 2.667, 18.298], [7.29, 4.813, 22.897], [4.664, 4.127, 16.524], [5.162, 10.244, 15.754], [7.127, 6.449, 15.958], [4.955, 8.392, 15.543], [8.095, 2.445, 13.246], [4.953, 0.942, 20.678], [2.071, 3.195, 21.042], [8.645, 7.537, 13.628], [1.133, 1.169, 19.427], [0.066, 3.842, 17.184], [5.495, 9.509, 17.69], [7.632, 1.532, 14.808], [1.218, 9.989, 16.989], [2.044, 6.157, 21.189], [6.128, 0.462, 14.241], [2.388, 1.098, 17.612], [3.82, 4.791, 19.58], [2.151, 8.279, 17.914], [9.175, 0.602, 15.186], [6.076, 7.543, 16.995], [6.971, 4.358, 18.459], [3.642, 0.667, 15.959], [6.491, 0.982, 16.658], [2.359, 6.295, 17.277], [0.33, 4.712, 19.466], [3.42, 4.845, 17.688], [7.293, 10.2, 18.121]]}, "structure_after_r2SCAN": {"cell_angstrom": [10.5, 10.5, 30.0], "elements": "Si O O Si Si O O O O Si O O O Si O Si O Si O O O O Si O Si Si Si Si O O Si O O O Si Si Si Si O O O O Si O O O Si O O O O O O O O Si O O O O O O O O O Si O Si O Si O Si O O O Hf O O Hf O Hf Hf Hf O O Hf Hf O Hf O O O Hf O Hf O O O O O Hf Hf O O Hf O Hf O O O O O O Hf Hf O O Hf O O O O O Hf O Hf O O O Hf O Hf O O O Hf Hf O O Hf O O O O Nb O O O O O O O Nb O Nb O O O Sc O Sc O Nb O O O O O Nb Nb", "tags": "01111010111010101101110001110011001101001000010100111111110111100010000121221121212121122221121111212221221111211112212212112222221221121211212111111111111111111111111111", "positions_angstrom": [[6.169, 8.598, 8.667], [0.4, 0.266, 11.759], [10.012, 3.209, 9.752], [9.635, 10.145, 11.005], [7.883, 3.948, 12.863], [3.147, 6.063, 6.908], [2.388, 5.471, 11.63], [7.966, 6.501, 6.165], [5.454, 8.165, 10.036], [8.069, 8.108, 12.405], [8.736, 4.843, 13.893], [3.481, 0.656, 8.328], [10.27, 3.148, 15.207], [1.668, 5.991, 7.598], [6.452, 7.977, 12.541], [1.436, 3.488, 6.299], [2.131, 9.643, 13.27], [1.682, 0.592, 12.664], [7.749, 8.847, 8.858], [1.712, 4.358, 14.05], [5.021, 1.268, 10.334], [1.443, 7.839, 11.361], [9.06, 3.06, 6.645], [9.16, 4.525, 7.289], [2.323, 1.757, 8.515], [9.906, 4.14, 11.042], [5.001, 4.733, 12.393], [1.452, 6.379, 10.633], [2.502, 4.258, 5.286], [5.231, 5.897, 5.508], [8.854, 7.896, 9.568], [8.338, 4.331, 11.363], [0.892, 1.212, 9.037], [1.892, 6.64, 9.078], [5.278, 7.544, 11.506], [0.644, 3.143, 13.856], [6.396, 6.218, 6.652], [2.392, 8.182, 12.636], [6.425, 4.864, 7.589], [9.197, 1.808, 7.678], [6.353, 4.306, 13.089], [5.918, 7.503, 7.508], [6.14, 3.351, 7.012], [2.119, 2.193, 6.963], [5.834, 2.175, 8.082], [2.924, 2.771, 9.648], [3.899, 4.96, 5.935], [3.921, 8.133, 12.144], [10.445, 3.09, 5.704], [4.702, 3.563, 6.263], [2.063, 7.012, 13.738], [2.881, 1.207, 11.796], [0.058, 5.576, 10.686], [0.066, 3.402, 12.347], [5.236, 5.93, 11.327], [3.801, 2.183, 10.906], [4.36, 3.421, 11.727], [8.961, 0.814, 10.119], [7.493, 2.953, 6.13], [4.064, 5.286, 13.593], [8.379, 7.286, 11.012], [10.031, 8.945, 9.97], [1.32, 1.654, 13.821], [9.209, 6.753, 8.496], [0.376, 6.528, 6.678], [5.028, 0.92, 8.746], [8.513, 9.657, 12.071], [9.854, 1.72, 9.16], [5.696, 10.062, 8.246], [9.309, 6.097, 7.048], [1.32, 4.409, 7.659], [2.506, 5.509, 13.275], [6.739, 9.194, 22.453], [6.809, 2.51, 15.427], [1.485, 1.459, 24.218], [4.989, 2.83, 22.743], [10.122, 7.163, 15.995], [0.067, 7.303, 18.806], [3.241, 5.414, 23.846], [8.076, 5.431, 20.015], [1.489, 2.829, 22.746], [3.238, 8.863, 19.809], [8.488, 8.08, 22.746], [2.563, 9.198, 18.022], [4.992, 4.268, 24.269], [3.433, 1.872, 20.006], [-0.434, 9.22, 19.669], [6.737, 6.668, 22.262], [-0.259, 5.415, 23.846], [-0.264, 6.667, 22.261], [8.489, 6.71, 24.219], [4.819, 7.789, 20.666], [9.492, 9.061, 15.797], [4.99, 9.518, 24.269], [-0.332, 5.852, 20.149], [8.899, 9.36, 17.807], [3.772, 1.509, 18.09], [8.249, 2.658, 20.608], [1.486, 6.708, 24.221], [2.91, 6.953, 18.987], [1.488, 8.079, 22.747], [6.74, 5.415, 23.845], [3.234, 6.667, 22.262], [5.25, 2.565, 20.62], [-0.261, 0.166, 23.844], [-0.261, 9.193, 22.455], [-0.378, 1.964, 19.835], [1.529, 2.523, 17.201], [8.765, 0.179, 20.291], [6.707, 9.104, 19.553], [-0.265, 1.417, 22.259], [8.871, 4.911, 16.818], [6.45, 7.111, 18.069], [8.454, 6.161, 15.301], [6.735, 7.046, 20.075], [8.489, 9.518, 24.269], [3.232, 1.417, 22.26], [6.771, 3.904, 19.884], [-0.26, 3.944, 22.456], [1.49, 9.517, 24.27], [1.42, 8.674, 20.665], [4.986, 1.46, 24.215], [6.623, 0.812, 18.427], [3.354, 5.681, 20.335], [1.492, 4.267, 24.271], [3.239, 0.166, 23.844], [8.486, 1.46, 24.215], [3.239, 3.943, 22.456], [4.986, 6.71, 24.217], [8.489, 2.831, 22.743], [5.444, 5.356, 20.244], [6.74, 0.166, 23.842], [3.238, 9.193, 22.456], [8.675, 7.86, 20.626], [7.483, 8.284, 16.033], [4.988, 8.081, 22.745], [5.572, 2.103, 17.014], [6.734, 1.419, 22.259], [3.843, 5.83, 16.818], [6.709, 0.476, 20.348], [8.49, 4.268, 24.269], [9.423, 2.119, 17.889], [6.74, 3.946, 22.453], [4.112, 3.251, 16.148], [4.843, 9.742, 15.181], [6.48, 5.8, 15.53], [4.564, 7.904, 14.89], [8.005, 2.318, 12.999], [4.411, 0.039, 20.234], [1.529, 2.391, 20.605], [8.766, 7.722, 13.818], [0.639, 0.344, 19.059], [-0.347, 3.623, 17.118], [5.057, 8.872, 17.066], [7.315, 1.154, 14.316], [0.801, 9.476, 16.302], [1.46, 5.385, 20.767], [5.784, 0.143, 13.728], [1.951, 0.382, 17.159], [3.342, 3.952, 19.145], [1.357, 7.348, 17.268], [8.797, 0.19, 14.809], [5.295, 6.858, 16.417], [6.326, 3.532, 18.061], [3.433, 0.24, 15.605], [6.335, 0.188, 16.153], [1.274, 5.084, 17.067], [-0.198, 4.053, 19.155], [2.831, 3.918, 17.291], [6.907, 9.321, 17.629]]}, "run_times": ["melt and quench of 2 cells with the learned potential PET-MAD, 64 runs (170 atoms): 2,147 to 6,907 s each on 4 vCPUs (AMD EPYC, Intel Xeon).", "r²SCAN relaxation, 126 runs (170 atoms): 148 to 974 s each on 16 vCPUs (AMD EPYC, Intel Xeon).", "HSE06 single point, 4 runs (170 atoms): 543 to 800 s each on 16 vCPUs (AMD EPYC, Intel Xeon)."]}